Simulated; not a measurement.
{"formula": "C11H16N2O6Zn", "space_group": "P1", "property": "Bader charges", "method": {"name": "r²SCAN+rVV10, with Bader's analysis of the density", "program": "our DFT code", "known_error": "In our tests on over 100 crystals, our DFT code's and VASP's mean charges of an element differed by 0.01 e in the median, and by about 0.3 e at most, in perchlorates, where our DFT code's match a calculation with all the electrons."}, "notes": ["Sites are numbered by element in the order of the structure's list, and are given only where an element's atoms differ by 0.05 e or more.", "A Bader charge is not an oxidation state: in a salt it's usually smaller, and in an alloy it also counts how the atoms share the space.", "Our own script averages the atoms' charges, and gives any maximum of the density on a bond between two like atoms of a non-metal or metalloid to those atoms.", "The remaining notes are on the crystal's structure and ground state.", "The gap in r²SCAN+rVV10 is typically 20 to 30% too narrow, by our tests."], "values": {"mean_charges_e": {"N": -1.24, "H": 0.23, "Zn": 1.36, "C": 0.46, "O": -1.28}, "charges_of_unlike_sites_e": {"N1": -1.13, "N2": -1.34, "H1": 0.08, "H2": 0.64, "H3": 0.06, "H4": 0.09, "H5": 0.04, "H6": 0.01, "H7": 0.07, "H8": 0.64, "H9": 0.64, "H10": 0.09, "H11": 0.08, "H12": 0.05, "H13": 0.03, "H14": 0.64, "H15": 0.47, "H16": 0.11, "C1": 0.31, "C2": 0.31, "C3": 0.02, "C4": 0.54, "C5": 1.71, "C6": -0.02, "C7": -0.01, "C8": 1.71, "C9": 0.52, "C10": -0.02, "C11": -0.03}, "mean_basin_volumes_Å3": {"N": 12.4, "H": 4.8, "Zn": 10.4, "C": 8.3, "O": 16.8}}, "structure": {"cell": {"a": 6.108, "b": 6.914, "c": 8.677, "alpha": 101.89, "beta": 104.39, "gamma": 112.24}, "sites": [["N", "1a", -0.0018, 0.0041, 0], ["N", "1a", 0.3488, 0.6954, 0.3934], ["H", "1a", 0.0405, 0.2438, 0.8786], ["H", "1a", 0.113, 0.57, 0.2154], ["H", "1a", 0.1634, 0.0605, 0.8185], ["H", "1a", 0.1299, 0.6432, 0.5428], ["H", "1a", 0.1507, 0.2295, 0.3344], ["H", "1a", 0.1828, -0.0161, 0.3172], ["H", "1a", 0.3468, 0.2976, 0.1199], ["H", "1a", 0.4494, 0.6494, 0.9764], ["H", "1a", 0.4438, 0.4433, 0.8469], ["H", "1a", 0.4912, 0.8565, 0.8123], ["H", "1a", 0.598, 0.7632, 0.2665], ["H", "1a", 0.6519, 0.1971, 0.4224], ["H", "1a", 0.6343, 0.436, 0.4053], ["H", "1a", 0.8255, 0.3774, 0.1152], ["H", "1a", 0.8781, 0.047, 0.047], ["H", "1a", 0.9843, 0.9833, 0.5288], ["Zn", "1a", 0.8973, 0.6668, 0.9552], ["C", "1a", 0.0028, 0.0694, 0.8477], ["C", "1a", 0.2594, 0.1303, 0.1265], ["C", "1a", 0.2671, 0.1494, 0.307], ["C", "1a", 0.3218, 0.7217, 0.5435], ["C", "1a", 0.414, 0.0128, 0.0811], ["C", "1a", 0.5257, 0.8408, 0.6951], ["C", "1a", 0.5385, 0.2856, 0.4332], ["C", "1a", 0.5675, 0.3587, 0.6169], ["C", "1a", 0.5835, 0.7883, 0.3906], ["C", "1a", 0.7698, 0.9348, 0.6924], ["C", "1a", 0.7973, 0.908, 0.5356], ["O", "1a", 0.2934, 0.8041, 0.0074], ["O", "1a", 0.3779, 0.2915, 0.6587], ["O", "1a", 0.5334, 0.5532, 0.9646], ["O", "1a", 0.6474, 0.1225, 0.1212], ["O", "1a", 0.795, 0.4906, 0.7182], ["O", "1a", 0.9667, 0.4939, 0.1023]], "relaxed_in": "r²SCAN+rVV10", "starting_structure": "a measured one from the Crystallography Open Database"}, "ground_state": {"method": "r²SCAN+rVV10", "program": "our DFT code", "energy_above_hull_meV_per_atom": 128, "magnetic_order": "none"}, "run_times": {"this_property": ["Our DFT code, r²SCAN+rVV10 single point with Bader charges (36 atoms, 120 k-points): 29 s on 16 vCPUs (AMD EPYC)."]}}